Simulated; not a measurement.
{"formula": "WGe2", "space_group": "Pnma", "property": "lattice thermal conductivity", "of": {"temperature_K": 300}, "method": {"name": "the phonons' Boltzmann equation with three-phonon, four-phonon and isotope scattering but none by electrons, and wave-like tunnelling between branches, on forces from r²SCAN", "program": "The DFT code, phono3py 4.13 and FourPhonon 1.3, with our own scripts for the force constants", "known_error": "In our test on six metals, against the lattice's part in published calculations that have the electrons' scattering, three came within 15% and three were about 2 to 4 times too high, and four carbides and nitrides that we checked for their high values were 4 to 9 times too high."}, "notes": ["The conductivity is a mean over directions, for the perfect lattice as it is at 0 K, whether or not that survives to this temperature.", "The force constants were fitted to the forces in 118 randomly displaced supercells, without the long-range forces of Born charges, which need a gap.", "In r²SCAN the crystal has no gap, or one of under 0.1 eV. Heat that electrons carry, which is most of a good metal's, is left out, and so is their scattering of phonons. In our test, InAs, InSb and black phosphorus, whose calculated gaps are under 0.1 eV, came within 13% of their measured conductivities. Cu, TiC and θ-TaN came within 15% of the lattice's part in published calculations that have that scattering, but W was 4 times as high. Al was about 2 to 3.5 times as high as published even without it. TiN, HfN, TaC and NbC, which were checked for their high values, were 4 to 9 times as high as published lattice parts.", "The strongest bonds set the cubic forces' share, which says little of a loosely held atom.", "The carriers' medians are weighted by the heat that each mode carries, and that of the free path needn't be the product of the other two. These medians follow whichever modes still carry the heat, so more scattering can raise them.", "Branches are counted from the lowest at each wavevector.", "The phonons' mesh has 945 wavevectors, and a listed mode's share of the heat is that of all its equivalent wavevectors together. The modes nearest Γ also stand for the longer waves that the mesh misses, so their shares, and those of the lowest frequencies, depend on the mesh.", "Tunnelling between branches is in the conductivity, and is left out of the shares of the heat and of the medians.", "The grains' walls are taken to scatter every phonon. The values by axis within one grain have the bulk crystal's tunnelling.", "An element's sites are numbered in the order in which the structure lists them.", "The heat capacity and the diffusivity too are the vibrations' alone.", "The supercells' electrons are smeared by 0.2 eV, which weakens any anomaly that comes from the Fermi surface.", "Wavevectors q are in the reciprocal axes of the conventional cell.", "The values leave out spin–orbit coupling."], "caution": "The crystal's structure or ground state is in some doubt; see the notes after the results.", "structure": {"cell": {"a": 6.377, "b": 3.466, "c": 8.539}, "sites": [["W", "4c", 0.2486, 0.25, 0.1706], ["Ge", "4c", 0.0645, 0.25, 0.8685], ["Ge", "4c", 0.1337, 0.25, 0.4598]], "relaxed_in": "r²SCAN", "starting_structure": "a calculated one from the Materials Project"}, "values": {"conductivity_W_per_m_K": 17, "conductivity_by_axis_W_per_m_K": {"a": 14, "b": 20, "c": 17}, "isotopically_pure_conductivity_W_per_m_K": 19, "conductivity_in_100_nm_grains_W_per_m_K": 10, "conductivity_by_axis_within_one_100_nm_grain_W_per_m_K": {"a": 8.4, "b": 13, "c": 10}, "frequency_below_which_heat_is_carried_in_100_nm_grains_cm-1": {"50%": 109, "90%": 183}, "percent_of_heat_by_the_lowest_three_branches_in_100_nm_grains": 48, "lattice_thermal_diffusivity_mm2_per_s": 7.0, "isochoric_heat_capacity_MJ_per_m3_K": 2.45, "heat_carriers": {"median_free_path_nm": 45, "median_speed_km_per_s": 2.8, "median_lifetime_ps": 17, "percent_of_heat_capacity_that_carries_half_the_heat": 2.6}, "frequency_below_which_heat_is_carried_cm-1": {"50%": 89, "90%": 167}, "percent_of_heat_by_frequency_cm-1": {"0 to 40": 16, "40 to 60": 13, "60 to 80": 15, "80 to 100": 14, "100 to 120": 13, "120 to 140": 11, "140 to 160": 5, "160 to 180": 5, "180 to 200": 4, "over 200": 4}, "percent_of_heat_by_branch": {"1": 23, "2": 15, "3": 24, "4": 6, "5": 6, "6": 3, "7 to 36": 23}, "modes_that_carry_the_most_heat": [{"branch": 3, "at": "q = (0, 1/15, 0)", "equivalent_wavevectors": 2, "frequency_cm-1": 33, "speed_km_per_s": 5.1, "lifetime_ps": 190, "percent_of_heat": 2.7}, {"branch": 3, "at": "q = (1/9, 0, 0)", "equivalent_wavevectors": 2, "frequency_cm-1": 30, "speed_km_per_s": 5.1, "lifetime_ps": 140, "percent_of_heat": 1.8}, {"branch": 1, "at": "q = (1/9, 1/15, 0)", "equivalent_wavevectors": 4, "frequency_cm-1": 26, "speed_km_per_s": 3.0, "lifetime_ps": 200, "percent_of_heat": 1.6}, {"branch": 3, "at": "q = (1/9, 0, 1/7)", "equivalent_wavevectors": 4, "frequency_cm-1": 44, "speed_km_per_s": 5.4, "lifetime_ps": 59, "percent_of_heat": 1.4}, {"branch": 3, "at": "q = (1/9, 1/15, 1/7)", "equivalent_wavevectors": 8, "frequency_cm-1": 57, "speed_km_per_s": 5.3, "lifetime_ps": 31, "percent_of_heat": 1.4}, {"branch": 1, "at": "q = (1/9, 1/15, 1/7)", "equivalent_wavevectors": 8, "frequency_cm-1": 32, "speed_km_per_s": 3.0, "lifetime_ps": 88, "percent_of_heat": 1.3}, {"branch": 3, "at": "q = (0, 0, 1/7)", "equivalent_wavevectors": 2, "frequency_cm-1": 32, "speed_km_per_s": 5.8, "lifetime_ps": 75, "percent_of_heat": 1.1}, {"branch": 3, "at": "q = (0, 1/15, 1/7)", "equivalent_wavevectors": 4, "frequency_cm-1": 47, "speed_km_per_s": 5.4, "lifetime_ps": 42, "percent_of_heat": 1.1}], "heat_capacity_weighted_anharmonic_linewidth_percent_of_frequency": 0.28, "cubic_forces_at_classical_thermal_displacements_percent_of_harmonic": 12, "four_phonon_percent_of_heat_carrying_phonons_scattering": 4, "tunnelling_percent_of_conductivity": 1}, "ground_state": {"method": "r²SCAN", "program": "dft", "energy_above_hull_meV_per_atom": 69, "magnetic_order": "none"}, "notes_on_the_results": {"notes": ["The conductivity would be 5% higher without four-phonon scattering, and unchanged in the relaxation-time approximation.", "Our own correction for the longest sound waves, which phono3py's mesh samples poorly, gives 8% of the conductivity.", "By the fitted force constants, the lowest optical mode at Γ is 104 cm⁻¹, moving the atoms mostly along a, with 52% of its kinetic energy on Ge (30% on Ge2 and 23% on Ge1) and 48% on W; and the lowest mode of the waves that double the cell, at q = (0, 0, 1/2), is 63 cm⁻¹, moving the atoms mostly along a, with 55% of its kinetic energy on W and 45% on Ge (23% on Ge2 and 22% on Ge1).", "A separate calculation of its harmonic spectrum, by frozen waves, found no imaginary mode at its own wavevectors.", "The remaining notes are on the crystal's structure and ground state.", "Learned potentials relaxed some other structures of this formula and put them higher, and DFT didn't calculate them, so one may still be lower."]}, "run_times": {"this_property": ["Drawing of randomly displaced supercells: 2 s on 4 vCPUs (AMD EPYC).", "r²SCAN single point, 122 runs: from 22 s (48 atoms, 21 k-points) to 99 s (60 atoms, 48 k-points) on 16 vCPUs (AMD EPYC), summing to 84 min.", "phono3py and FourPhonon, phonon Boltzmann transport with three-phonon scattering and randomly sampled four-phonon processes, after a fit of force constants to given forces (12 atoms, 945 three-phonon q-points): 5.9 min on 16 vCPUs (Intel Xeon).", "Together these used 24 vCPU-hours."]}}